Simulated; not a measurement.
{"formula": "InVO4", "space_group": "P2/c", "property": "point defect", "of": {"defect": "interstitial In"}, "method": {"name": "r²SCAN supercell at one k-point, searched from several starting structures in PBEsol, relaxed in VASP, given its energies by single points in our DFT code, corrected for its size, and set against HSE06's band edges", "program": "VASP 6.6.1 for the supercells' structures, with our DFT code for their energies, our DFT code for the band edges and the permittivity, and pydefect 0.10.1 for the correction", "known_error": "This sort of defect wasn't checked systematically, but donors' levels deeper than 0.1 eV were 0.4 eV from measured ones on average, and anion vacancies' 0.6 eV; formation energies were 0.5 eV off for Schottky and Frenkel pairs, nearly all in halides, and a like calculation of neutral oxygen vacancies was 0.8 eV off. All those tests but the oxygen vacancies' had VASP's energies for the supercells, and not our DFT code's. The cells weren't relaxed again in our DFT code, which would usually change the energies only slightly. A capture's relaxation and emission peak are more sensitive to that."}, "notes": ["Charges from +3 to +1 were calculated, in a supercell of 96 atoms whose images lie 11.0 Å apart. There, at one mean-value k-point, away from Γ, VASP relaxed seven defect structures with PBEsol, and then, with r²SCAN, the best at each charge that the defect held. A relaxation stops, often at its first step in the second functional, once it is predicted to gain under 4 meV more in the first or 8 meV in the second, and that gain is counted. One that runs out of steps may have up to 50 meV left. The size correction (after Kumagai and Oba) uses a static permittivity of 19 to 47 by axis.", "Each charge's spin was chosen at a k-point that splits degenerate levels, and in PBEsol unless another came close there, so a higher one may be the true one. Only its likeliest places were calculated, so a lower one may have been missed. Only the nearest neighbours are listed, so longer bonds may be left out. In such a compound of V, HSE06's gap may be too wide as well as too narrow, and the levels' depths err with it. The edges' error also passes into the formation energies of charged states, and of those with a shallow or localised carrier.", "The remaining notes are on the crystal's structure and ground state.", "A real form can lie above another if it is made at high pressure or temperature. DFT can also misrank two forms, as r²SCAN puts rutile above anatase, and hcp Co above bcc.", "The gap in r²SCAN is typically 20 to 30% too narrow, by our tests."], "caution": "Some of these results are doubtful; see the notes after them.", "values": {"host_band_gap_eV": 3.04, "stable_charges": [3, 2, 1], "further_charges_may_be_stable": true, "transition_levels": [{"charges": "+3/+2", "above_valence_band_eV": 2.16, "below_conduction_band_eV": 0.88}, {"charges": "+2/+1", "above_valence_band_eV": null, "below_conduction_band_eV": null}], "formation_energy_with_fermi_level_at_valence_band_top_eV": {"+3": -4.0, "+2": -1.84, "+1": null}, "formation_energy_with_fermi_level_in_mid_gap_eV": 0.55, "growth_for_these_energies": {"favours_the_defect": "most", "chemical_potentials_from_elements_at_0_K_eV": {"In": -1.98}, "in_equilibrium_with": ["the phases into which the crystal would decompose, in its place", "solid In₂O₃ from the Materials Project", "solid InV₃O₉ from Alexandria", "solid V₆O₁₃ from the Materials Project"]}, "opposite_growth": {"chemical_potentials_from_elements_at_0_K_eV": {"In": -2.98}, "in_equilibrium_with": ["the phases into which the crystal would decompose, in its place", "O₂ gas at 1000 K and 1 bar", "solid In₂O₃ from the Materials Project"], "adds_to_formation_energy_eV": 1.0}, "unpaired_electrons": {"+3": 0, "+2": 1}, "capture_of_a_carrier": {"charge_before": 2, "captures": "hole", "zero_phonon_line_eV": 2.16, "relaxation_energy_eV": 0.45, "mean_phonon_energy_meV": 73, "huang_rhys_factor": null, "classical_barrier_to_nonradiative_capture_eV": null, "emission_peak_if_radiative_eV": 1.71, "emission_width_at_300_K_eV": 0.45}}, "structure": {"cell": {"a": 4.737, "b": 5.632, "c": 4.942, "beta": 92.15}, "sites": [["In", "2e", 0, 0.2005, 0.25], ["V", "2f", 0.5, 0.6809, 0.25], ["O", "4g", 0.2515, 0.1235, 0.611], ["O", "4g", 0.2897, 0.4032, 0.0441]], "relaxed_in": "r²SCAN", "starting_structure": "a calculated one from the Materials Project"}, "ground_state": {"method": "r²SCAN", "program": "our DFT code", "energy_above_hull_meV_per_atom": 57, "magnetic_order": "none"}, "notes_on_the_results": {"notes": ["Aligned by the mean electrostatic potential, HSE06's valence-band top lies 0.66 eV below r²SCAN's, and its conduction-band bottom 0.43 eV above r²SCAN's, whose gap is 1.94 eV with the supercell's settings. Unless it is said below, a deep level stays put while those edges move, so its depth changes by that edge's shift.", "The formation energies and levels are from single points in our DFT code with r²SCAN, at the same k-point, on the structures that VASP relaxed: the perfect cell's and the defect's at charges of +3, +2 and +1. The elements' energies are our DFT code's too, as the chemical potentials are. The structures, the spins, the orbitals that decide which states count, the band masses and the relaxation that follows a capture are VASP's. So are r²SCAN's own gap and band edges above, and the energy by which the perfect crystal traps a carrier, which therefore compares only roughly with the energies here.", "The level (+2/+1) isn't given: a further electron may well be held like the one before it, but this method can't show how deeply. It isn't known whether the defect can turn negative.", "At a charge of +3, it has 6 O at 2.05 to 2.15 Å. At a charge of +2, with one unpaired electron and 71% of the atoms' spin on two V, it has 6 O at 2.07 to 2.14 Å.", "These energies put the crystal 12 meV per atom above its competing phases of other formulas, which is within the functional's error, so it is taken as level with them, which narrows the chemical potentials' range or fixes them. From its element at 0 K, whatever else that would form, it costs 1.98 eV less.", "At a charge of +2 the defect can capture a hole from the valence-band top, which frees 2.16 eV. The atoms then move, by 1.4 amu^½ Å in mass-weighted distance, and give 0.45 eV to phonons, so the emission peaks at 1.71 eV. Of that relaxation, 0.24 eV is the correction for the cell's size, mostly for the ions' polarisation beyond it. The motion and its forces are only those within the cell. By the forces that set off that motion, the phonons' mean energy is 73 meV. That makes the band 0.43 eV wide at half its height in the cold, and 0.45 eV at 300 K. The classical barrier to capture and the Huang–Rhys factor are too sensitive to the small forces that were left on the initial structure to be given. Any error in HSE06's gap passes into these energies. Stiff modes rule the phonons' mean energy, so a Huang–Rhys factor made from it would be a lower bound. The hole is taken from its band's edge, though by this method it first traps itself in this crystal, by perhaps 0.20 eV, which would lower the zero-phonon line by as much. In our tests in GaN, this method's emission peaks were 0.15 to 0.9 eV too low.", "These further numbers aren't settled. By r²SCAN's own states, at +3, +2 and +1, (+2/+1) lies 0.71 eV inside the conduction band. A carrier in a wide orbital is counted from its band edge there, and moves with it from r²SCAN to HSE06. The energy of so spread an electron depends on the cell. At its one k-point, the perfect crystal's lowest empty level lies 0.08 eV above the conduction-band bottom.", "Whether a charge more negative than +1 is stable isn't known, since that turns on an energy that this method can't give.", "These numbers aren't settled, and are only for information. With the Fermi level at the valence-band top, the formation energy came out at 1.02 eV or less at a charge of +1 and 4.02 eV or less at 0. A bound isn't a run's energy, but that of the next charge with a weakly bound carrier added.", "O₂ is taken as no richer than at 1000 K and 1 bar, and all else is at 0 K. With the Fermi level less than 1.33 eV above the valence-band top its energy is below zero, so it would form until it had pushed the Fermi level back.", "The remaining notes are on the crystal's structure and ground state.", "The crystal lies 57 meV per atom above another structure of this formula, a measured one (COD 2106117) in space group Cmcm."]}, "run_times": {"this_property": ["Our DFT code, r²SCAN single point, 5 runs: from 10 s (12 atoms, 72 k-points) to 2.6 min (97 atoms, 1 k-point, spin-polarised, charged cell) on 4 vCPUs, summing to 6.5 min.", "Our DFT code, HSE06 single point with band energies (12 atoms, 72 k-points, bands at 2 k-points): 41 s on 16 vCPUs (AMD EPYC).", "Our DFT code, r²SCAN single point with band energies (12 atoms, 160 k-points, bands at 4 k-points): 9 s on 4 vCPUs (AMD EPYC).", "Our DFT code, r²SCAN DFPT Γ-point phonons, permittivity and Born charges with their ground state (12 atoms, 108 k-points, further k-points of its own for the field's response): 29 s on 16 vCPUs (AMD EPYC).", "pydefect, finite-size charge corrections, 12 runs: 1 to 3 s each on 4 vCPUs, summing to 28 s.", "Its runs, timed or not, include those on the perfect crystal, and any on an element, but not those behind its hull of competing phases."]}}